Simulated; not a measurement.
{"formula": "Sr2MnZn2As2O2", "space_group": "I4/mmm", "property": "relaxed structure and formation energy", "method": {"name": "r²SCAN", "program": "dft", "known_error": "On magnetic metals in our tests, it missed measured formation enthalpies by 0.08 eV per atom and volumes by 2% on average. Its competing phases and elements may have used any of our builds. Put on one zero, their energies agreed within 0.13 meV per atom in nine of ten, but about one magnetic run in fifty ended in another state."}, "notes": ["A learned potential took the relaxation's first steps, and DFT finished it. No distortion of lower symmetry was looked for, except any that an order of spins or orbitals brings, so the crystal may be unstable against one.", "The hull is built from a list of measured and predicted phases of these elements, in the same method. Most of those were relaxed by a learned potential and then loosely by DFT, which in a few left the potential's cell as it was.", "In our tests the cohesive energies of 22 transition metals missed by 0.4 eV per atom on average, and a compound carries its elements' errors in proportion.", "The states at the Fermi level are averaged over about 0.1 eV.", "Our list of phases has no other structure of this formula, so none was compared.", "The relaxed crystal is itself among the listed phases, one from the Materials Project.", "r²SCAN can give a metal moments that are too large, or that the real one lacks, and can choose the wrong order."], "values": {"formation_energy_eV_per_atom": -1.565, "energy_above_hull_meV_per_atom": 10, "cohesive_energy_eV_per_atom": 3.92, "band_gap_eV": 0.0, "states_at_fermi_level_per_eV_per_atom": 0.06, "unenhanced_sommerfeld_coefficient_mJ_per_K2_per_mol_of_atoms": 0.15, "density_g_per_cm3": 5.67, "volume_Å3_per_atom": 17.68, "magnetic_order": "antiferromagnetic", "kind_of_order_is_decided_in_this_method": true, "net_moment_μB_per_formula_unit": 0.0, "dimensions_of_bonding": 3, "is_polar": false, "nearest_neighbours_Å": {"Mn–O": 2.07, "Zn–As": 2.56, "Sr–O": 2.63}, "neighbours": {"Sr": "4 O at 2.63 Å, 1 Sr at 3.26 Å and 4 As at 3.30 Å [SrO₄As₄ square antiprism]", "Mn": "4 O at 2.07 Å and 2 As at 3.15 Å [MnO₄As₂ octahedron, uneven bonds]", "Zn": "4 As at 2.56 Å and 4 Zn at 2.92 Å [ZnAs₄ tetrahedron]", "As": "4 Zn at 2.56 Å, 1 Mn at 3.15 Å and 4 Sr at 3.30 Å", "O": "2 Mn at 2.07 Å (180° apart) and 4 Sr at 2.63 Å"}, "shortest_distances_of_other_pairs_Å": {"Sr–Mn": 3.35, "Sr–Zn": 3.66}, "lowest_mixture_of_other_formulas": [{"formula": "SrZn2As2", "space_group": "P-3m1", "share_of_atoms": 0.48, "formation_energy_eV_per_atom": -0.815, "structure_is_from": "the Materials Project"}, {"formula": "Sr4Mn2O7", "space_group": "P2_1/c", "share_of_atoms": 0.182, "formation_energy_eV_per_atom": -2.765, "structure_is_by_analogy": true}, {"formula": "Sr2Mn2O5", "space_group": "Pbam", "share_of_atoms": 0.169, "formation_energy_eV_per_atom": -2.637, "structure_is_from": "the Materials Project"}, {"formula": "Sr2Mn3As2O2", "space_group": "I4/mmm", "share_of_atoms": 0.137, "formation_energy_eV_per_atom": -1.668, "structure_is_from": "the Materials Project"}, {"formula": "Sr4Zn51", "space_group": "R-3", "share_of_atoms": 0.033, "formation_energy_eV_per_atom": -0.219, "structure_is_from": "the Materials Project"}], "energy_above_that_mixture_meV_per_atom": 10}, "structure": {"cell": {"a": 4.136, "c": 18.596}, "sites": [["Sr", "4e", 0, 0, 0.4124], ["Mn", "2a", 0, 0, 0], ["Zn", "4d", 0, 0.5, 0.25], ["As", "4e", 0, 0, 0.1692], ["O", "4c", 0, 0.5, 0]], "relaxed_in": "r²SCAN", "before_relaxation": {"source": "a calculated one from the Materials Project", "space_group": "I4/mmm", "cell": {"a": 4.199, "c": 18.867}, "sites": [["Sr", "4e", 0, 0, 0.4135], ["Mn", "2a", 0, 0, 0], ["Zn", "4d", 0, 0.5, 0.25], ["As", "4e", 0, 0, 0.1687], ["O", "4c", 0, 0.5, 0]]}}, "notes_on_the_results": {"notes": ["Through its 4 As and 4 O, Sr shares faces with 5 Sr and 4 Mn, edges with 4 Zn, and corners with 8 Sr and 8 Zn. Through its 2 As and 4 O, Mn shares faces with 8 Sr, and corners with 4 Mn (Mn–O–Mn 180°) and 8 Zn. Through its 4 As, Zn shares edges with 4 Sr and 4 Zn, and corners with 8 Sr, 4 Mn and 4 Zn (Zn–As–Zn 108°).", "The formation energy is relative to fcc Sr (ferromagnetic in r²SCAN, unlike the real metal; the moments lower that metal by about 8 meV per Sr atom), antiferromagnetic δ-Mn (lower in r²SCAN than its usual form), hcp Zn, black As (not its usual form) and O₂ molecules.", "Its electrons could fill whole bands, but these overlap the next by at least 1.26 eV."]}, "run_times": {"relaxation_and_ground_state": ["r²SCAN single point, 5 runs (9 atoms, spin-polarised): from 14 s (64 k-points) to 21 s (576 k-points) on 4 vCPUs (AMD EPYC), summing to 82 s.", "r²SCAN single point, 6 runs (spin-polarised): from 10 s (18 atoms, 196 k-points, light settings) to 48 s (36 atoms, 144 k-points, light settings) on 16 vCPUs (AMD EPYC), summing to 2.3 min.", "r²SCAN relaxation (9 atoms, 243 k-points, spin-polarised, 6 steps): 11 s on 16 vCPUs (AMD EPYC).", "r²SCAN single point with band energies (18 atoms, 288 k-points, bands at 100 k-points, spin-polarised): 39 s on 16 vCPUs (AMD EPYC).", "Together these used 56 vCPU-minutes."]}}